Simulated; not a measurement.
{"formula": "La2Pt3InSn4", "space_group": "P-4m2", "property": "Mössbauer parameters", "of": {"nucleus": "119Sn"}, "method": {"name": "r²SCAN", "program": "dft", "known_error": "In our tests its isomer shifts missed 27 measured ones by 0.12 mm/s on average, and its splittings were typically a quarter off, and too large for tin(II)."}, "notes": ["The parameters are for atoms at rest. Velocities are for the γ ray of 23.87 keV. The splitting has the sign of eQVzz, for the excited level's tabulated quadrupole moment Q of −132 mb (Stone, IAEA, INDC(NDS)-0833, 2021). A site's number counts its element's sites in the structure's order.", "The isomer shift is against CaSnO₃ or SnO₂, from the density at the nucleus by a straight line that is fitted to the measured shifts of 27 sites. How well it ranks similar crystals hasn't been tested.", "Spin–orbit coupling is left out, which can move the gradients at and beside Pt, In and Sn. In our tests it moved some heavy elements' by next to nothing, and Bi's in Bi₂Se₃ by over half."], "values": {"sites": {"Sn1": {"isomer_shift_mm_per_s": 1.58, "quadrupole_splitting_mm_per_s": 0.86, "Vzz_1e21_V_per_m2": -10.4, "asymmetry": 0, "Vzz_axis": "along c"}, "Sn2": {"isomer_shift_mm_per_s": 1.6, "quadrupole_splitting_mm_per_s": 0.89, "Vzz_1e21_V_per_m2": -10.8, "asymmetry": 0, "Vzz_axis": "along c"}, "Sn3": {"isomer_shift_mm_per_s": 1.72, "quadrupole_splitting_mm_per_s": -0.41, "Vzz_1e21_V_per_m2": 4.85, "asymmetry": 0.36, "Vzz_axis": "at right angles to c"}}, "mean_isomer_shift_mm_per_s": 1.66}, "structure": {"cell": {"a": 4.564, "c": 11.299}, "sites": [["La", "2g", 0, 0.5, 0.2564], ["Pt", "1a", 0, 0, 0], ["Pt", "2g", 0, 0.5, 0.6245], ["In", "1b", 0.5, 0.5, 0], ["Sn", "1c", 0.5, 0.5, 0.5], ["Sn", "1d", 0, 0, 0.5], ["Sn", "2g", 0, 0.5, 0.8547]], "relaxed_in": "r²SCAN", "starting_structure": "a calculated one from the Alexandria database"}, "ground_state": {"method": "r²SCAN", "program": "dft", "energy_above_hull_meV_per_atom": 61, "magnetic_order": "none"}, "notes_on_the_results": {"notes": ["By Löwdin's projections, Sn1's valence shell holds 1.36 s and 2.80 p electrons, of which the p orbital along the axis of Vzz holds 1.05 electrons, and the two across it 0.87 each on average; Sn2's valence shell holds 1.37 s and 2.79 p electrons, of which the p orbital along the axis of Vzz holds 1.05 electrons, and the two across it 0.87 each on average; Sn3's valence shell holds 1.30 s and 2.88 p electrons, of which the p orbital along the axis of Vzz holds 0.90 electrons, and the two across it 0.99 each on average. These counts move charge from anions to cations, so they compare only between sites with like neighbours, and to about 0.03 electron. In our tests an imbalance of under 0.2 electron followed the gradient poorly. In a few test crystals an s electron was worth about +3.6 mm/s of shift, and a p electron −0.4."]}, "run_times": {"this_property": ["r²SCAN single point with electric field gradients (10 atoms, 1,620 k-points): 30 s on 16 vCPUs (AMD EPYC).", "r²SCAN single point with electric field gradients (10 atoms, 784 k-points): 47 s on 4 vCPUs (AMD EPYC).", "r²SCAN single point (10 atoms, 384 k-points): 46 s on 4 vCPUs (AMD EPYC).", "Together these used 14 vCPU-minutes."]}}